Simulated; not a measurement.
{"subject": "A step of wet etching: the Ge–Si bond of GeH(OH)₂–SiH₃, attacked in water by H₃O⁺ (hydrolysis), with 3 further water molecules", "context": "The cluster is a free molecule that stands for one site of SiGe, with no lattice to hold it. The etchant is met in acid baths. Clusters and etchants are crossed systematically, so this needn't be a workable etch, and one step's rate isn't a film's etch rate.", "cluster_smiles": "[OH][GeH:1]([OH])[SiH3:2]", "etchant_smiles": "[OH3+:3]", "numbered_atoms": "1 is the centre, 2 leaves it, and 3 or an atom like it attacks. Protons on N, O, S and halogens are free to move, so the names are of the starting forms.", "total_charge": 1, "method": {"search": "A learned potential (OrbMol-v2), with a correction for the solvent that we fitted to DFT, searched at random for the complexes, intermediates and saddles, with protons passing directly or by way of the other molecules. It kept only paths on which the named etchant breaks the named bond, though a water may bind the centre too, and which leave the cluster's other bonds whole. So an attack by another of the molecules, on another bond or on a capping group may be faster. Most of that search ran on a quicker network that we taught to copy the potential, which then refined the lowest. All structures are closed shells, so no path by way of radicals, or of the solid's own electrons and holes, was searched.", "structures_and_vibrations": "B3LYP-D4 in PySCF, in a C-PCM continuum of water with SMD's radii (but at least 2 Å for metals), then converged the lowest candidates, followed each saddle downhill to both its ends by relaxations in short steps, and gave the vibrations, by differences of its forces. Its basis is def2-SVP on H to F, and def2-TZVP on heavier atoms without the main groups' f functions, with diffuse functions on N, chalcogens and halogens. Every structure, vibration and energy here is from DFT or beyond. ", "energies": "Final energies are single points by PySCF, in the def2-TZVPD basis with density fitting, in SMD's continuum of water at 25 °C, with SMD18's radii for Br and I and at least 2 Å for each metal. Elements past Kr have def2's scalar-relativistic core potentials, and there is no other relativity, no spin–orbit coupling and no counterpoise correction. The second continuum is C-PCM, with 1.2 times the van der Waals radii (1.32 Å for H, and at least 2.4 Å for metals) and no surface tensions. The values in a vacuum are on the same structures. There most ions with two or more negative charges don't bind their last electrons, which only the basis holds in. CCSD(T) is a composite estimate of its basis limit in a vacuum, with ωB97M-V's solvation energy added: Hartree–Fock in quadruple zeta, MP2's correlation extrapolated from triple and quadruple zeta (both by PySCF), and Psi4's DLPNO-CCSD(T) less its local MP2 in triple zeta, with its normal cut-offs, but for a tight one on pairs and looser ones on triples. The bases are jun-cc-pV(n+d)Z for H, B to F and Al to Cl, cc-pwCVnZ for the d block, and aug-cc-pwCVnZ less its highest diffuse shell for the heavier p block, with core potentials from Cu on. The d block's outer cores and the heavier p block's d shells are correlated, and other cores are frozen. On 14 small reactions of ours, the local approximation was 0.014 eV (0.6% of their mean size) from canonical CCSD(T) on average, and at most 0.04 eV (3%), and bound every complex a little too weakly.", "charges_and_bond_orders": "Charges, Wiberg's bond orders (both in intrinsic atomic orbitals) and frontier levels are ωB97M-V's in SMD. Atoms are numbered by their lines in that point's own structure, and angles are in degrees.", "free_energies": "A free energy adds to each method's energy the zero-point and thermal terms of a rigid rotor and harmonic oscillator, with Grimme's free-rotor entropy for soft modes, at 1 mol/L. Each state is the lowest arrangement that was found for it, with no symmetry number or entropy of conformers, so values are for one bond. Changes of conformer and of hydrogen bonds, the moves of protons away from an intermediate's centre or within the reactants' and products' complexes, and a metal's uptake of water are all taken to be fast.", "barriers_and_rates": "The barrier is the largest rise in free energy along the path, from the separate reactants, their complex, or any intermediate that is reached before that rise's top. B3LYP-D4, with estimated thermal terms, judges which minima off the path are so reached. But where such a minimum seemed deep enough to raise the barrier, and its way in lay within about 30 kJ/mol of that top, ωB97M-V at 25 °C settles it for all methods. Every method's barrier is along the path that is lowest by ωB97M-V, which needn't be its own lowest. Rates are Eyring's, with no tunnelling or recrossing. The continuum is that of pure water at 25 °C at every temperature, which is a rough stand-in for a hot or concentrated bath, and its own entropy is counted in the energy. Bringing molecules together costs a gas's entropy here, so a barrier from the separate reactants probably grows too fast with temperature, by roughly 15 kJ/mol in 100 K, and these rates give no reliable activation energy."}, "known_errors": "These calculations missed their check against measurements, in every method. On 31 measured rates of molecules in water, ωB97M-V's barriers are 13 kJ/mol (17%) off on average, which is over a hundredfold in rate. It orders 49 of 53 clearly different pairs of molecules' rates rightly, but its differences are about as far off as the measured ones are large. Against 19 etch rates of Si, Ge and their compounds, each taken as one site's barrier, it's 27 kJ/mol (30%) off, and orders only 16 of 21 clear pairs rightly, so it doesn't predict selectivities. Its 22 activation energies are 30 kJ/mol (51%) too low on average. No molecule tested an oxidation, fluoride's attack on Si, or any bond of Si or Ge but Si–O, and nothing tested HfO₂, ZrO₂, a low-k film or any III–V compound but AlN. For bonds of Ge, ωB97M-V rightly makes SiGe slower than Si in TMAH, but with a barrier 40 kJ/mol (46%) too high. That of Ge in H₂O₂ is 57 (83%) too high, which wrongly makes it slower than Si there, though it really etches far faster. H₃O⁺ has to stay beside the bond, and one of its own few waters attacks, so its barrier is probably higher than in a bath. Water's own path also runs in such a bath, so a barrier above water's doesn't mean that this etchant slows the step. In our own tests, three new searches in place of the one, with an earlier and less thorough way of following them up, moved 102 barriers by 4 kJ/mol (6%) on average, 13 of them by over 10, and by at most 26. Converging and vibrating the structures again in a triple-zeta basis on every atom moved 21 smaller cases' barriers by 1.2 kJ/mol (1.4%) on average, and by at most 4. The forces leave out the grid's response. Adding it, on a finer grid, moved 34 structures' free energies by 0.3 kJ/mol on average (0.4% of a typical barrier), and by at most 3.", "separate_reactants": {"about": "The zero of every level is the cluster alone at 1 mol/L, and the etchant together with its waters at 1 mol/L, each in the continuum.", "cluster": {"centre": "Ge2", "centre's_charge": 1.02, "centre's_neighbours": [{"atoms": "Ge2–Si4", "group": "SiH₃, which leaves", "length_ang": 2.389, "bond_order": 0.96, "charge": 0.44}, {"atoms": "Ge2–O1", "group": "OH", "length_ang": 1.821, "bond_order": 0.75, "charge": -0.89, "hydrogen_bonds_accepted": 0, "angle_from_the_leaving_atom": 106}, {"atoms": "Ge2–O3", "group": "OH", "length_ang": 1.821, "bond_order": 0.75, "charge": -0.89, "hydrogen_bonds_accepted": 0, "angle_from_the_leaving_atom": 106}, {"atoms": "Ge2–H6", "group": "H", "length_ang": 1.54, "bond_order": 0.91, "charge": -0.11, "angle_from_the_leaving_atom": 122}], "highest_filled_eV": -10.414, "lowest_empty_eV": 0.973}, "etchant_with_its_waters": {"molecules": "H₃O⁺ + 3 H₂O", "highest_filled_eV": -12.24, "imaginary_modes_counted_as_real_per_cm": ["30i"]}}, "mechanism": "dissociative: the bond breaks before the new group binds", "lowest_path_found": [{"point": "the reactants' complex", "molecules": "GeSiH₆O₂ + H₃O⁺ + 3 H₂O", "free_energy_at_25_C_kJ_per_mol": {"ωB97M-V": 27.1, "PBE0-D3(BJ)": 19.9, "r²SCAN-D4": 20.7, "LC-ωPBE-D3(BJ)": 27.7, "ωB97M-V in C-PCM": 31.3}, "energy_without_thermal_terms_by_ωB97M-V_kJ_per_mol": -45.7, "centre": "Ge2", "centre's_charge": 1.0, "centre's_neighbours": [{"atoms": "Ge2–Si4", "group": "SiH₃, which leaves", "length_ang": 2.392, "bond_order": 0.96, "charge": 0.45}, {"atoms": "Ge2–O1", "group": "OH", "length_ang": 1.849, "bond_order": 0.68, "charge": -0.8, "hydrogen_bonds_accepted": 2, "angle_from_the_leaving_atom": 106}, {"atoms": "Ge2–O3", "group": "OH", "length_ang": 1.824, "bond_order": 0.74, "charge": -0.84, "hydrogen_bonds_accepted": 1, "angle_from_the_leaving_atom": 105}, {"atoms": "Ge2–H10", "group": "H", "length_ang": 1.534, "bond_order": 0.93, "charge": -0.07, "angle_from_the_leaving_atom": 125}]}, {"point": "saddle 1", "what": "Between the two ends of its descents, Ge2–Si4 breaks and H18 moves from O6 to Si4.", "unstable_mode_per_cm": "1232i", "that_mode_mostly_changes": ["O6–H18", "Si4–H18"], "free_energy_at_25_C_kJ_per_mol": {"ωB97M-V": 211.1, "PBE0-D3(BJ)": 197.9, "r²SCAN-D4": 186.8, "LC-ωPBE-D3(BJ)": 216.7, "ωB97M-V in C-PCM": 211.0}, "energy_without_thermal_terms_by_ωB97M-V_kJ_per_mol": 152.0, "centre": "Ge2", "centre's_charge": 1.24, "centre's_neighbours": [{"atoms": "Ge2–Si4", "group": "SiH₄, which leaves", "length_ang": 2.674, "bond_order": 0.4, "charge": 0.55}, {"atoms": "Ge2–O1", "group": "OH", "length_ang": 1.766, "bond_order": 0.85, "charge": -0.87, "hydrogen_bonds_accepted": 0, "angle_from_the_leaving_atom": 115}, {"atoms": "Ge2–O3", "group": "OH", "length_ang": 1.766, "bond_order": 0.84, "charge": -0.87, "hydrogen_bonds_accepted": 0, "angle_from_the_leaving_atom": 114}, {"atoms": "Ge2–H10", "group": "H", "length_ang": 1.524, "bond_order": 0.9, "charge": -0.04, "angle_from_the_leaving_atom": 88}], "other_changing_bonds": [{"atoms": "Si4–H18", "length_ang": 1.78, "bond_order": 0.43}, {"atoms": "O6–H18", "length_ang": 1.47, "bond_order": 0.2}]}, {"point": "intermediate 1", "what": "an intermediate with the bond broken and nothing in its place", "molecules": "GeH₃O₂⁺ + SiH₄ + 4 H₂O", "free_energy_at_25_C_kJ_per_mol": {"ωB97M-V": 141.3, "PBE0-D3(BJ)": 145.8, "r²SCAN-D4": 135.3, "LC-ωPBE-D3(BJ)": 156.8, "ωB97M-V in C-PCM": 145.5}, "energy_without_thermal_terms_by_ωB97M-V_kJ_per_mol": 80.5, "centre": "Ge2", "centre's_charge": 1.47, "centre's_neighbours": [{"atoms": "Ge2–Si4", "group": "SiH₄, which leaves", "length_ang": 3.282, "bond_order": 0.1, "charge": 0.76}, {"atoms": "Ge2–O1", "group": "OH", "length_ang": 1.739, "bond_order": 0.93, "charge": -0.84, "hydrogen_bonds_accepted": 0, "angle_from_the_leaving_atom": 90}, {"atoms": "Ge2–O3", "group": "OH", "length_ang": 1.738, "bond_order": 0.94, "charge": -0.84, "hydrogen_bonds_accepted": 0, "angle_from_the_leaving_atom": 110}, {"atoms": "Ge2–H10", "group": "H", "length_ang": 1.512, "bond_order": 0.93, "charge": -0.01, "angle_from_the_leaving_atom": 97}]}, {"point": "held point 1", "what": "No lower saddle was found for this part, in which Ge2–O7 forms. In its place this is the structure relaxed with Ge2–O7 held apart, from which DFT falls to the bonded side when it's let go.", "force_left_on_that_bond_eV_per_ang": 0.1, "free_energy_at_25_C_kJ_per_mol": {"ωB97M-V": 141.8, "PBE0-D3(BJ)": 146.9, "r²SCAN-D4": 137.0, "LC-ωPBE-D3(BJ)": 154.4, "ωB97M-V in C-PCM": 141.6}, "energy_without_thermal_terms_by_ωB97M-V_kJ_per_mol": 90.8, "centre": "Ge2", "centre's_charge": 1.46, "centre's_neighbours": [{"atoms": "Ge2–Si4", "group": "SiH₄, which leaves", "length_ang": 3.207, "bond_order": 0.1, "charge": 0.74}, {"atoms": "Ge2–O1", "group": "OH", "length_ang": 1.734, "bond_order": 0.95, "charge": -0.84, "hydrogen_bonds_accepted": 0, "angle_from_the_leaving_atom": 101}, {"atoms": "Ge2–O3", "group": "OH", "length_ang": 1.738, "bond_order": 0.92, "charge": -0.84, "hydrogen_bonds_accepted": 0, "angle_from_the_leaving_atom": 79}, {"atoms": "Ge2–O7", "group": "OH₂", "length_ang": 3.457, "bond_order": 0, "charge": -0.76, "hydrogen_bonds_accepted": 1, "angle_from_the_leaving_atom": 153}, {"atoms": "Ge2–H10", "group": "H", "length_ang": 1.512, "bond_order": 0.93, "charge": 0.0, "angle_from_the_leaving_atom": 110}]}, {"point": "the products' complex", "molecules": "GeH₄O₃ + SiH₄ + H₃O⁺ + 2 H₂O", "free_energy_at_25_C_kJ_per_mol": {"ωB97M-V": 3.0, "PBE0-D3(BJ)": 10.0, "r²SCAN-D4": 0.6, "LC-ωPBE-D3(BJ)": 9.7, "ωB97M-V in C-PCM": 15.5}, "energy_without_thermal_terms_by_ωB97M-V_kJ_per_mol": -54.8, "centre": "Ge2", "centre's_charge": 1.53, "centre's_neighbours": [{"atoms": "Ge2–Si4", "group": "SiH₄, which leaves", "length_ang": 4.499, "bond_order": 0, "charge": 0.58}, {"atoms": "Ge2–O1", "group": "OH", "length_ang": 1.787, "bond_order": 0.77, "charge": -0.83, "hydrogen_bonds_accepted": 1}, {"atoms": "Ge2–O3", "group": "OH", "length_ang": 1.798, "bond_order": 0.74, "charge": -0.84, "hydrogen_bonds_accepted": 1}, {"atoms": "Ge2–O8", "group": "OH", "length_ang": 1.801, "bond_order": 0.73, "charge": -0.82, "hydrogen_bonds_accepted": 1}, {"atoms": "Ge2–H10", "group": "H", "length_ang": 1.521, "bond_order": 0.89, "charge": -0.07}], "imaginary_modes_counted_as_real_per_cm": ["9i"]}], "barrier": {"at_25_C_kJ_per_mol": {"ωB97M-V": 211.1, "PBE0-D3(BJ)": 197.9, "r²SCAN-D4": 186.8, "LC-ωPBE-D3(BJ)": 216.7, "ωB97M-V in C-PCM": 211.0}, "range_over_the_methods_kJ_per_mol": 29.9, "that_range_as_percent_of_ωB97M-V's_barrier": 14, "by_ωB97M-V_it_runs": "from the separate reactants to saddle 1", "its_parts_by_ωB97M-V_kJ_per_mol": {"energy_in_a_vacuum": 97.0, "the_continuum": 55.0, "zero_point_energy": 2.1, "thermal_enthalpy": -4.3, "minus_T_times_entropy": 61.3}, "the_same_rise_by_the_structures'_B3LYP-D4_kJ_per_mol": 203.3}, "rates": [{"celsius": 25, "barrier_by_ωB97M-V_kJ_per_mol": 211.1, "log10_of_the_rate_per_second_with_1_mol_per_L_of_etchant": {"ωB97M-V": -24.2, "PBE0-D3(BJ)": -21.9, "r²SCAN-D4": -19.9, "LC-ωPBE-D3(BJ)": -25.2, "ωB97M-V in C-PCM": -24.2}, "log10_of_the_dilute_rate_constant_from_the_separate_reactants_by_ωB97M-V_L_per_mol_s": -24.2}, {"celsius": 80, "barrier_by_ωB97M-V_kJ_per_mol": 221.9, "log10_of_the_rate_per_second_with_1_mol_per_L_of_etchant": {"ωB97M-V": -20.0, "PBE0-D3(BJ)": -18.0, "r²SCAN-D4": -16.4, "LC-ωPBE-D3(BJ)": -20.8, "ωB97M-V in C-PCM": -19.9}}, {"celsius": 160, "barrier_by_ωB97M-V_kJ_per_mol": 237.4, "log10_of_the_rate_per_second_with_1_mol_per_L_of_etchant": {"ωB97M-V": -15.7, "PBE0-D3(BJ)": -14.1, "r²SCAN-D4": -12.7, "LC-ωPBE-D3(BJ)": -16.3, "ωB97M-V in C-PCM": -15.7}}], "another_path": {"mechanism": "direct: no adduct of the new group was found to lie on the path", "points": ["the reactants' complex", {"point": "saddle 2", "what": "Between the two ends of its descents, Ge2–O8 forms, Ge2–Si4 breaks and H18 moves from O6 to Si4.", "unstable_mode_per_cm": "1226i", "that_mode_mostly_changes": ["O6–H18", "Si4–H18"], "free_energy_at_25_C_kJ_per_mol": {"ωB97M-V": 215.8, "PBE0-D3(BJ)": 210.7, "r²SCAN-D4": 196.2, "LC-ωPBE-D3(BJ)": 222.8, "ωB97M-V in C-PCM": 215.6}, "energy_without_thermal_terms_by_ωB97M-V_kJ_per_mol": 157.9, "centre": "Ge2", "centre's_charge": 1.2, "centre's_neighbours": [{"atoms": "Ge2–Si4", "group": "SiH₄, which leaves", "length_ang": 2.648, "bond_order": 0.42, "charge": 0.57}, {"atoms": "Ge2–O1", "group": "OH", "length_ang": 1.816, "bond_order": 0.72, "charge": -0.88, "hydrogen_bonds_accepted": 0, "angle_from_the_leaving_atom": 91}, {"atoms": "Ge2–O3", "group": "OH", "length_ang": 1.779, "bond_order": 0.81, "charge": -0.86, "hydrogen_bonds_accepted": 0, "angle_from_the_leaving_atom": 132}, {"atoms": "Ge2–O8", "group": "OH₂", "length_ang": 2.523, "bond_order": 0.15, "charge": -0.76, "hydrogen_bonds_accepted": 0, "angle_from_the_leaving_atom": 75}, {"atoms": "Ge2–H10", "group": "H", "length_ang": 1.516, "bond_order": 0.91, "charge": -0.05, "angle_from_the_leaving_atom": 103}], "other_changing_bonds": [{"atoms": "Si4–H18", "length_ang": 1.752, "bond_order": 0.42}, {"atoms": "O6–H18", "length_ang": 1.445, "bond_order": 0.21}]}, "the products' complex"], "barrier_at_25_C_kJ_per_mol": {"ωB97M-V": 215.8, "PBE0-D3(BJ)": 210.7, "r²SCAN-D4": 196.2, "LC-ωPBE-D3(BJ)": 222.8, "ωB97M-V in C-PCM": 215.6}}, "other_minima": [{"point": "intermediate 2", "what": "an adduct", "molecules": "GeSiH₉O₃⁺ + 3 H₂O", "free_energy_at_25_C_kJ_per_mol": {"ωB97M-V": 33.3, "PBE0-D3(BJ)": 35.7, "r²SCAN-D4": 33.7, "LC-ωPBE-D3(BJ)": 40.5, "ωB97M-V in C-PCM": 29.8}, "energy_without_thermal_terms_by_ωB97M-V_kJ_per_mol": -35.2, "centre": "Ge2", "centre's_charge": 0.99, "centre's_neighbours": [{"atoms": "Ge2–Si4", "group": "SiH₃, which leaves", "length_ang": 2.391, "bond_order": 0.94, "charge": 0.45}, {"atoms": "Ge2–O1", "group": "OH", "length_ang": 1.81, "bond_order": 0.76, "charge": -0.84, "hydrogen_bonds_accepted": 1, "angle_from_the_leaving_atom": 115}, {"atoms": "Ge2–O3", "group": "OH₂", "length_ang": 2.043, "bond_order": 0.41, "charge": -0.69, "hydrogen_bonds_accepted": 0, "angle_from_the_leaving_atom": 101}, {"atoms": "Ge2–O8", "group": "OH₂", "length_ang": 2.28, "bond_order": 0.27, "charge": -0.72, "hydrogen_bonds_accepted": 0, "angle_from_the_leaving_atom": 84}, {"atoms": "Ge2–H10", "group": "H", "length_ang": 1.528, "bond_order": 0.92, "charge": -0.08, "angle_from_the_leaving_atom": 129}], "imaginary_modes_counted_as_real_per_cm": ["31i"]}], "net_reaction": {"about": "That bond's reaction with the neutral reagent, between separate molecules in the continuum with no explicit water, each at 1 mol/L but for water, which is pure. Against eight measured equilibria, ωB97M-V's net reactions are 28 kJ/mol (109%) too favourable for the four in which HF replaces a borate's OH, and 6 (47%) off on average for the rest.", "smiles": "O + [OH][GeH]([OH])[SiH3] >> [OH][GeH]([OH])[OH] + [SiH4]", "free_energy_at_25_C_kJ_per_mol": {"ωB97M-V": -41.2, "PBE0-D3(BJ)": -27.7, "r²SCAN-D4": -39.7, "LC-ωPBE-D3(BJ)": -33.9, "CCSD(T)": -36.7, "ωB97M-V in C-PCM": -42.2}, "energy_without_thermal_terms_by_ωB97M-V_kJ_per_mol": -25.4}, "other_saddles_or_held_points": {"about": "These are the structures' own B3LYP-D4 energies, with no thermal terms, above the reactants' complex. None is on the paths above.", "list": [{"between": ["the reactants' complex", "intermediate 2"], "is_a_saddle": true, "energy_kJ_per_mol": 24.8, "changing_bonds_ang": ["Ge–O 2.73", "O–H 1.24", "O–H 1.18"]}, {"between": ["the reactants' complex", "an adduct"], "is_a_saddle": true, "energy_kJ_per_mol": 116.5, "changing_bonds_ang": ["Ge–O 2.01", "O–H 1.06", "O–H 1.29", "O–H 1.14", "O–H 1.44"]}, {"between": ["the products' complex", "intermediate 2"], "is_a_saddle": true, "energy_kJ_per_mol": 223.8, "changing_bonds_ang": ["Ge–Si 2.67", "Si–H 1.76", "O–H 1.43"]}]}, "starts_in_the_search": 9174, "series": ["Ge–SiH₃, with H or OH on the centre, in which what changes is the number of OH groups on the centre", "GeH(OH)₂–SiH₃ with each etchant"], "structures_ang": {"the separate cluster": ["O 0.679 1.794 0.522", "Ge 0.283 0.341 -0.503", "O 1.785 -0.688 -0.559", "Si -1.330 -0.910 0.736", "H 1.128 2.487 0.011", "H -0.002 0.835 -1.933", "H 2.411 -0.379 -1.233", "H -2.564 -0.099 0.873", "H -1.626 -2.170 0.012", "H -0.765 -1.211 2.075"], "the reactants' complex": ["O 1.576 0.109 -0.507", "Ge 0.452 0.615 -1.885", "O -0.066 2.315 -1.475", "Si -1.521 -0.716 -1.649", "O 0.562 0.685 1.828", "O -0.441 -1.614 2.290", "O -1.074 2.475 1.042", "O 1.279 -2.539 0.413", "H 0.933 -3.086 -0.309", "H 1.323 0.666 -3.147", "H 0.603 2.984 -1.696", "H -1.167 -2.134 -1.888", "H -2.031 -0.523 -0.273", "H -2.511 -0.247 -2.648", "H -0.158 1.386 1.585", "H 0.133 -2.098 1.639", "H 1.042 0.487 0.956", "H 2.499 0.378 -0.650", "H -0.215 -1.976 3.162", "H -2.004 2.198 1.023", "H -0.784 2.501 0.093", "H 1.466 -1.665 0.005", "H 0.105 -0.203 2.092"], "saddle 1": ["O -2.133 -0.487 -0.610", "Ge -1.216 0.700 -1.542", "O -0.589 2.071 -0.621", "Si 0.524 -0.329 -3.293", "O 1.237 1.373 1.258", "O 1.226 -0.785 -0.375", "O -0.091 0.119 3.316", "O -0.674 -1.692 1.330", "H -1.635 -0.919 0.134", "H -2.033 1.183 -2.734", "H 0.060 1.840 0.094", "H 1.786 -1.080 -3.149", "H 0.707 1.004 -3.905", "H -0.552 -1.113 -3.933", "H 1.429 0.017 0.175", "H 0.828 1.016 2.083", "H 1.937 1.985 1.532", "H 0.434 -0.302 -1.515", "H 0.607 -1.303 0.202", "H 0.424 -0.185 4.081", "H -0.846 0.598 3.693", "H -0.518 -1.133 2.129", "H -0.912 -2.576 1.647"], "intermediate 1": ["O -2.322 -0.112 0.088", "Ge -1.850 0.764 -1.338", "O -0.946 2.239 -1.173", "Si 0.173 -1.689 -2.153", "O 0.614 2.137 0.940", "O 1.890 -0.025 -0.270", "O -0.786 0.207 2.216", "O 1.165 -1.603 1.848", "H -1.750 0.029 0.906", "H -2.761 0.643 -2.539", "H -0.357 2.269 -0.356", "H 0.253 -2.351 -0.843", "H 1.455 -1.416 -2.826", "H -0.819 -2.323 -3.047", "H 2.823 0.092 -0.503", "H 0.115 1.580 1.587", "H 0.910 2.931 1.411", "H -0.433 -0.292 -1.894", "H 1.602 0.837 0.104", "H -0.113 -0.529 2.195", "H -1.205 0.182 3.089", "H 0.827 -2.445 1.505", "H 1.514 -1.126 1.054"], "held point 1": ["O -0.643 -0.942 -1.673", "Ge 0.914 -0.204 -1.482", "O 1.311 0.582 0.017", "Si 0.224 2.842 -2.210", "O -2.482 0.086 -0.126", "O -0.274 -1.885 2.749", "O 1.322 -2.842 0.714", "O -0.623 0.590 1.800", "H -0.255 3.336 -3.517", "H 2.051 -0.693 -2.350", "H 0.562 0.634 0.692", "H 1.485 3.459 -1.758", "H -0.822 2.793 -1.172", "H 0.579 1.372 -2.501", "H -2.849 0.898 -0.510", "H -1.925 0.383 0.635", "H -1.371 -0.545 -1.086", "H 0.331 -2.274 2.072", "H 0.189 -1.984 3.594", "H 2.270 -2.843 0.920", "H 1.129 -3.754 0.443", "H -0.502 -0.285 2.267", "H -0.621 1.277 2.484"], "the products' complex": ["O -0.492 2.014 -1.920", "Ge 0.533 0.561 -1.745", "O -0.617 -0.774 -1.389", "Si 1.778 -2.937 0.794", "O -0.409 1.325 1.697", "O -1.722 -0.776 1.118", "O -1.609 3.118 0.338", "O 1.357 1.016 -0.209", "H 1.277 -3.258 -0.565", "H 1.484 0.249 -2.891", "H -0.304 -1.638 -1.708", "H 0.630 -2.776 1.720", "H 2.653 -4.036 1.273", "H 2.555 -1.674 0.745", "H -0.956 2.078 1.247", "H -1.438 -1.563 1.609", "H 0.378 1.208 1.072", "H -1.027 2.012 -2.731", "H -1.359 -0.888 0.204", "H -1.303 2.786 -0.541", "H -2.576 3.034 0.327", "H 2.129 0.461 -0.005", "H -0.962 0.459 1.562"], "saddle 2": ["O 1.099 -2.467 -1.156", "Ge -0.307 -1.635 -0.364", "O 0.129 -1.380 1.342", "Si -0.516 0.041 -2.403", "O 2.572 -0.023 1.352", "O 0.772 1.337 -0.171", "O -1.278 2.022 1.465", "O -2.314 -0.201 0.164", "H 1.941 -1.998 -1.037", "H -1.472 -2.579 -0.585", "H 1.027 -0.987 1.437", "H 0.773 0.207 -3.102", "H -1.299 -1.091 -2.947", "H -1.316 1.275 -2.300", "H 0.089 1.658 0.475", "H 2.931 0.378 2.160", "H 3.331 -0.436 0.909", "H 0.127 0.197 -0.781", "H 1.507 0.950 0.371", "H -1.129 1.955 2.422", "H -1.692 2.889 1.329", "H -2.927 -0.700 0.726", "H -2.052 0.587 0.694"], "intermediate 2": ["O 0.111 0.117 1.262", "Ge -0.358 -1.180 0.090", "O 1.599 -1.770 0.100", "Si -0.602 -0.462 -2.178", "O 3.211 -0.053 -0.923", "O 1.722 1.979 0.042", "O -2.218 1.409 2.142", "O -2.535 -0.534 0.294", "H -0.656 0.608 1.633", "H -0.791 -2.500 0.728", "H 1.746 -2.645 -0.298", "H 0.666 -0.660 -2.917", "H -1.691 -1.254 -2.798", "H -0.963 0.974 -2.136", "H 1.094 1.371 0.504", "H 2.285 -1.127 -0.314", "H 4.082 -0.043 -0.496", "H 1.191 2.427 -0.634", "H 2.756 0.779 -0.623", "H -2.370 2.340 1.913", "H -2.532 1.311 3.055", "H -3.110 -1.264 0.577", "H -2.637 0.177 0.975"]}, "run_times": ["search by a learned potential (OrbMol-v2) plus a model of solvation, 2 runs (13 to 23 atoms): 310 to 1,267 s each on 16 vCPUs (AMD EPYC).", "convergence of saddles, with the descents to their ends, by B3LYP-D4 in C-PCM water, in PySCF, 9 runs (23 atoms): 63 to 808 s each on 8 vCPUs (AMD EPYC, Intel Xeon).", "relaxation of the lowest candidates by B3LYP-D4 in C-PCM water, in PySCF, 6 runs (23 atoms): 114 to 425 s each on 8 vCPUs (AMD EPYC, Intel Xeon).", "vibrations by B3LYP-D4 in C-PCM water, in PySCF, 7 runs (23 atoms): 369 to 926 s each on 16 vCPUs (AMD EPYC, Intel Xeon).", "def2-TZVPD single points in PySCF, in four functionals in SMD water, and in ωB97M-V also in C-PCM and a vacuum, 15 runs (3 to 23 atoms): 18 to 747 s each on 4 vCPUs (AMD EPYC, Intel Xeon).", "search by a learned potential (OrbMol-v2) plus a model of solvation, 4 runs (3 to 10 atoms): 10 to 291 s each on 4 vCPUs (AMD EPYC).", "relaxation of the lowest candidates by B3LYP-D4 in C-PCM water, in PySCF, 5 runs (3 to 13 atoms): 15 to 110 s each on 4 vCPUs (AMD EPYC).", "vibrations by B3LYP-D4 in C-PCM water, in PySCF, 5 runs (3 to 13 atoms): 7 to 149 s each on 4 vCPUs (AMD EPYC, Intel Xeon)."]}